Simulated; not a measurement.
{"formula": "Cu(AsF6)2", "space_group": "P-1", "property": "lattice thermal conductivity", "of": {"temperature_K": 600}, "method": {"name": "the phonons' Boltzmann equation with three-phonon, four-phonon and isotope scattering but none by spins, and wave-like tunnelling between branches, on forces from r²SCAN+rVV10", "program": "The DFT code, phono3py 4.13 and FourPhonon 1.3, with our own scripts for the force constants", "known_error": "In our tests near 300 K, some in PBEsol, crystals that were too anharmonic for this method or had imaginary modes came out at 0.3 to 4 times the measured value."}, "notes": ["The crystal is taken as perfectly ordered, and any mixing of its elements on one kind of site, as in a solid solution, would usually lower the conductivity, and greatly if their masses differ widely.", "The forces are those of the antiferromagnetic state that was calculated, at 0 K. Heat that the spins carry is left out, and so is their scattering of phonons. That scattering would lower the lattice's part, above all where the spins are disordered. In our test at 300 K, MnF₂, MnO and MnTe, and NiO and Fe₂O₃ with a U, came out at 0.7 to 1.4 times their measured conductivities, but Cr₂O₃ at 3.4 times.", "An element's sites are numbered in the order in which the structure lists them.", "Wavevectors q are in the reciprocal axes of the conventional cell.", "The remaining notes are on the crystal's structure and ground state.", "Without a U, the gap in r²SCAN+rVV10 of a compound with moments on an open d shell can be several times too narrow.", "r²SCAN+rVV10 can choose the wrong magnetic order, or give one to a crystal that really has none."], "caution": "Some of these results are doubtful; see the notes after them.", "structure": {"cell": {"a": 4.837, "b": 5.073, "c": 8.265, "alpha": 75.58, "beta": 88.39, "gamma": 64.06}, "sites": [["Cu", "1a", 0, 0, 0], ["As", "2i", 0.2326, 0.5075, 0.7368], ["F", "2i", 0.1552, 0.2781, 0.2749], ["F", "2i", 0.1993, 0.2597, 0.936], ["F", "2i", 0.2078, 0.2653, 0.6361], ["F", "2i", 0.2708, 0.7271, 0.8732], ["F", "2i", 0.2893, 0.7388, 0.5685], ["F", "2i", 0.3711, 0.7151, 0.2111]], "relaxed_in": "r²SCAN+rVV10", "starting_structure": "a guess, made by putting other elements into another crystal's structure, and relaxing or resizing it with learned potentials"}, "values": {"conductivity_W_per_m_K": null}, "ground_state": {"method": "r²SCAN+rVV10", "program": "dft", "energy_above_hull_meV_per_atom": 0, "magnetic_order": "antiferromagnetic"}, "notes_on_the_results": {"notes": ["The conductivity isn't settled, since at 600 K the calculated widths of its phonons are on average 8.2% of their frequencies, and we trust this perturbation theory only up to 8%. Without four-phonon scattering, whose calculated rates are unsure once they are so high, the mean width would be 4.3%. The fitted force constants give no imaginary phonon.", "Much of the heat would pass by tunnelling between modes, which this method overestimates in a crystal of weakly bound layers, chains or molecules. The solution itself came to 0.98 W/(m K), as a mean over directions. That and the figures below may be far off, and count as no values. In our tests, crystals that were too anharmonic mostly came out at 0.4 to 0.9 times their measured conductivities, but CuI at 4 times. The force constants were fitted to the forces in 70 randomly displaced supercells, with Born charges found by perturbation theory with PBEsol+U, on the crystal as relaxed in that, with a U of 7 eV on Cu.", "By direction, the solution came to 0.93 W/(m K) along a, 1.43 along b and 0.72 along c, and its principal values are 0.63, 0.88 and 1.43. The lowest lies 20° from the normal to a and b. The lowest isn't settled, since much of it is tunnelling between modes, which this method overestimates across weakly bound layers or chains.", "The heat capacity is 3.28 MJ/(m³ K). In displacements as large as classical thermal motion's, the cubic forces are 21% of the harmonic ones. The strongest bonds set that figure, which says little of a loosely held atom. Over all the modes, most of which carry little heat, the phonons' widths are on average 8.2% of their frequencies, and would be 4.3% without four-phonon scattering. Four-phonon collisions make 30% of the scattering of those that carry the heat.", "Half of the heat is carried by phonons below 47 cm⁻¹, and nine tenths below 340, in a spectrum that reaches 787 and whose widest gap runs from 652 to 727. Half is carried by free paths of over 3.5 nm, in modes that hold 1.1% of the heat capacity. Half is carried by phonons that are faster than 2.0 km/s, and half by those that live longer than 1.6 ps. These medians follow whichever modes still carry the heat, so more scattering can raise them.", "By frequency, in steps of 50 cm⁻¹ from zero, the shares of the heat are 53, 27, 3, 1, 2, 1, 3, 3, 2 and 1%, with 4% above 500. By branch, counted from the lowest at each wavevector, the first 6 carry 24, 24, 26, 3, 2 and 1%, and the other 39 together 20%.", "These are the 8 modes with the largest shares of the heat on this mesh of 495 wavevectors, each with its number of equivalent wavevectors, its frequency, speed and lifetime, and their joint share: branch 3 at q = (1/11, 1/9, 0), ×2, 33 cm⁻¹, 4.2 km/s, 4.8 ps, 2.6%; branch 3 at q = (0, 1/9, 0), ×2, 38 cm⁻¹, 4.5 km/s, 4.1 ps, 2.6%; branch 1 at q = (1/11, 0, 0), ×2, 13 cm⁻¹, 2.8 km/s, 12 ps, 2.5%; branch 3 at q = (1/11, 0, 0), ×2, 22 cm⁻¹, 3.1 km/s, 6.6 ps, 1.7%; branch 3 at q = (1/11, 1/9, 1/5), ×2, 35 cm⁻¹, 3.9 km/s, 3.2 ps, 1.6%; branch 3 at q = (0, 1/9, 1/5), ×2, 41 cm⁻¹, 4.2 km/s, 2.4 ps, 1.4%; branch 2 at q = (1/11, 1/9, 0), ×2, 19 cm⁻¹, 2.4 km/s, 6.8 ps, 1.2%; branch 2 at q = (1/11, 0, 0), ×2, 15 cm⁻¹, 2.3 km/s, 7.5 ps, 1.1%. The modes nearest Γ also stand for the longer waves that the mesh misses, so their shares, and those of the lowest frequencies, depend on the mesh. The four-phonon rates are sampled at random, so the lifetime and share of a mode that is scattered mostly that way can be far off.", "It would be 35% higher without four-phonon scattering, the same with one isotope of each element, and the same by relaxation times, which treat every collision as resisting the flow. Tunnelling between modes gives 45% of it, or 0.44 W/(m K), which is left out of the shares of the heat above. Our own correction for the longest sound waves, which phono3py's mesh samples poorly, gives 7% of the conductivity. In grains of 100 nm, whose walls scatter every phonon, it is 0.94 W/(m K), or 96% as much. That includes 0.44 W/(m K) of tunnelling, which was calculated again with the walls' scattering added to the modes' widths. Of the heat in those grains, tunnelling aside, half is carried below 49 cm⁻¹ and nine tenths below 350, and the lowest three branches carry 73%. Tunnelling isn't calculated again for the mean values without four-phonon scattering and with one isotope of each element, but is held at 0.44 W/(m K).", "By the fitted force constants, the lowest optical mode at Γ is 75 cm⁻¹, moving the atoms mostly along b, with 68% of its kinetic energy on F (19% on F1 and 14% on F3) and 32% on As; and the lowest mode of the waves that double the cell, at q = (0, 0, 1/2), is 26 cm⁻¹, moving the atoms mostly along b, with 51% of its kinetic energy on F (10% on F2), 33% on As and 17% on Cu. Under 40 cm⁻¹ the fit can be off by tens of cm⁻¹, and can hide a weak instability. A mode can be low because its atoms are heavy, so these shares needn't show which atom is held most loosely.", "At 600 K its phonons are strongly damped. Heat then also shifts their frequencies, which is left out, and can change the value by a third or more.", "A separate calculation of its harmonic spectrum, by frozen waves, found no imaginary mode at its own wavevectors."]}, "run_times": {"this_property": ["Drawing of randomly displaced supercells: 5 s on 4 vCPUs (AMD EPYC).", "r²SCAN+rVV10 single point, 74 runs (spin-polarised): from 28 s (90 atoms, 8 k-points) to 5.0 min (150 atoms, 9 k-points) on 16 vCPUs (AMD EPYC), summing to 77 min.", "PBEsol+U single point, 2 runs (30 atoms, 36 k-points, spin-polarised): 10 to 12 s each on 16 vCPUs (AMD EPYC).", "PBEsol+U search for the lowest filling of the orbitals (30 atoms, 8 k-points, spin-polarised, light settings): 83 s on 4 vCPUs (AMD EPYC).", "PBEsol+U relaxation, 3 runs (30 atoms, spin-polarised): from 17 s (24 k-points, 2 steps) to 61 s (36 k-points, 21 steps) on 16 vCPUs (AMD EPYC), summing to 1.9 min.", "PBEsol+U single point with band energies, 2 runs (30 atoms, 112 k-points, spin-polarised): 35 s (bands at 29 k-points) and 42 s (bands at 68 k-points) on 16 vCPUs (AMD EPYC).", "PBEsol+U DFPT permittivity and Born charges with their ground state (30 atoms, 40 k-points, further k-points of its own for the field's response, spin-polarised): 77 s on 16 vCPUs (AMD EPYC).", "phono3py and FourPhonon, phonon Boltzmann transport with three-phonon scattering and randomly sampled four-phonon processes, after a fit of force constants to given forces (15 atoms, 495 three-phonon q-points): 10 min on 16 vCPUs (AMD EPYC).", "Together these used 25 vCPU-hours."]}}